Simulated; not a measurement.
{"formula": "MgSiO3", "space_group": "Pnma", "property": "point defect", "of": {"defect": "N on O's site", "site": ["O", "8d", 0.2015, 0.5534, 0.6965]}, "method": {"name": "HSE06 supercell at one k-point, with the atoms held where r²SCAN left them after a search in PBEsol, and corrected for its size", "program": "VASP 6.6.1, with our DFT code for the band gap and the permittivities, and pydefect 0.10.1 for the correction"}, "notes": ["Charges from +1 to −1 were calculated, in a supercell of 80 atoms whose images lie 9.5 Å apart. There, at one mean-value k-point, away from Γ, VASP relaxed eleven defect structures with PBEsol, and then, with r²SCAN, the best at each charge that the defect held. A relaxation stops, often at its first step in the second functional, once it is predicted to gain under 4 meV more in the first or 8 meV in the second, and that gain is counted. One that runs out of steps may have up to 50 meV left. The size correction (after Kumagai and Oba) uses a static permittivity of 13 to 24 by axis. Of two sites it is on the one that is lowest at a charge of −1, by 0.08 eV in PBEsol. Its other charges were started only there, and on another site its levels may differ.", "Each charge's spin was chosen at a k-point that splits degenerate levels, and in PBEsol unless another came close there, so a higher one may be the true one. Only the nearest neighbours are listed, so longer bonds may be left out.", "The remaining notes are on the crystal's structure and ground state.", "The measured crystal that matches it was made under high pressure, and may be only metastable at normal pressure.", "A real form can lie above another if it is made at high pressure or temperature. DFT can also misrank two forms, as r²SCAN puts rutile above anatase, and hcp Co above bcc.", "The gap in r²SCAN is typically 20 to 30% too narrow, by our tests."], "caution": "Some of these results are doubtful; see the notes after them.", "values": {"host_band_gap_eV": 7.93, "stable_charges": [1, 0, -1], "transition_levels": [{"charges": "+1/0", "above_valence_band_eV": 1.59, "below_conduction_band_eV": 6.35}, {"charges": "0/-1", "above_valence_band_eV": 2.67, "below_conduction_band_eV": 5.27}]}, "structure": {"cell": {"a": 4.933, "b": 6.899, "c": 4.774}, "sites": [["Mg", "4c", 0.0576, 0.25, 0.4849], ["Si", "4a", 0, 0, 0], ["O", "4c", 0.466, 0.25, 0.6034], ["O", "8d", 0.2015, 0.5534, 0.6965]], "relaxed_in": "r²SCAN", "starting_structure": "a measured one from the Crystallography Open Database"}, "ground_state": {"method": "r²SCAN", "program": "our DFT code", "energy_above_hull_meV_per_atom": 201, "magnetic_order": "none"}, "notes_on_the_results": {"notes": ["VASP then ran HSE06 on three of the defect's structures and on the perfect cell, with the atoms held. Those are the states that were stable in r²SCAN or might become so, and the hybrid hasn't tested any other charge. The valence-band top is the perfect cell's highest level, moved by r²SCAN's step from its k-point to the true top, and the gap of 7.9 eV is HSE06's by our DFT code.", "As the Fermi level rises through the gap, the defect's charge goes from +1 to 0, then −1. (+1/0) lies 1.59 eV above the valence-band top and 6.35 eV below the conduction-band bottom. (0/−1) lies 2.67 eV above the valence-band top and 5.27 eV below the conduction-band bottom.", "Counting from the valence-band top, the study from r²SCAN's energies, in the same gap, has (+1/0) at 1.76 eV; (0/−1) at 2.86 eV.", "At a charge of −1, it has 2 Si at 1.73 Å and 3 Mg at 2.03 to 2.30 Å, where O had 2 Si at 1.79 Å and 3 Mg at 2.06 to 2.43 Å. At a charge of 0, with one unpaired electron and 72% of the atoms' spin on one N, it has 2 Si at 1.81 Å and 3 Mg at 2.06 to 2.47 Å, where O had 2 Si at 1.79 Å and 3 Mg at 2.06 to 2.43 Å. At a charge of +1, with two unpaired electrons and 71% of the atoms' spin on one N, it has 2 Si at 1.88 Å and 3 Mg at 2.31 to 2.48 Å, where O had 2 Si at 1.79 Å and 3 Mg at 2.06 to 2.43 Å.", "HSE06 often makes so wide a gap too narrow, by a few tenths of an eV or, in the widest, by over 2 eV, so levels may lie further from one edge or both than is given, and one just inside the true gap may be missed.", "The remaining notes are on the crystal's structure and ground state.", "The crystal lies 201 meV per atom above another structure of this formula, a measured one (COD 1548551) in space group P2_1/c."], "on_the_method": {"known_error": "Only two deep acceptors' levels were checked, which were 0.06 and 0.13 eV deeper than measured."}}, "run_times": {"this_property": ["Our DFT code, r²SCAN single point (20 atoms, 72 k-points): 11 s on 4 vCPUs (Intel Xeon).", "Our DFT code, HSE06 single point with band energies (20 atoms, 32 k-points, bands at 1 k-point): 34 s on 16 vCPUs (Intel Xeon).", "Our DFT code, r²SCAN single point with band energies (20 atoms, 108 k-points, bands at 4 k-points): 12 s on 4 vCPUs (Intel Xeon).", "Our DFT code, r²SCAN DFPT Γ-point phonons, permittivity and Born charges with their ground state (20 atoms, 72 k-points, further k-points of its own for the field's response): 28 s on 16 vCPUs (AMD EPYC).", "pydefect, finite-size charge corrections, 13 runs: 2 s each on 4 vCPUs, summing to 26 s.", "Its runs, timed or not, include those on the perfect crystal, and the semilocal search for the defect's structures."]}}